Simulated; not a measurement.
{"formula": "Sr5Bi2Te2S6", "space_group": "P-3m1", "property": "infrared spectrum", "method": {"name": "r²SCAN+rVV10, from the harmonic vibrations at Γ and the Born charges, with the response to a field in r²SCAN", "program": "dft", "known_error": "In our tests of r²SCAN on 200 measured infrared and Raman lines of 41 crystals, half of the frequencies were within 1.6% and nine in ten within 7%, soft ones worst, but no intensity was compared with a measurement."}, "notes": ["By symmetry, the optical modes are 7A1g + 7Eg, seen in Raman spectra alone; and 7A2u + 7Eu, seen in infrared spectra alone.", "Only a few kinds of bond are examined in naming a mode's motion, so it may also stretch others.", "The lines are at their harmonic, transverse frequencies. Stability away from Γ wasn't calculated. Intensities are areas, averaged over directions and for a mole of the formula as it's written. A relative one has the largest as 100, and is null where symmetry forbids the line. Brackets give the direction of the field that is absorbed. Only the main shares of the kinetic energy are given.", "The remaining notes are on the crystal's structure and ground state.", "The ground state's two gaps alone don't show whether spin–orbit coupling has inverted the bands.", "Without spin–orbit coupling, the gap in r²SCAN+rVV10 of a compound of Pb, Bi or Po can be far wider than the real one, as it is in PbTe and Bi₂Te₃.", "With spin–orbit coupling a gap in r²SCAN+rVV10 is usually too narrow, unless the bands are inverted, so it needn't be nearer the real one than the gap without."], "caution": "Some of these results are doubtful; see the notes after them.", "structure": {"cell": {"a": 4.259, "c": 27.577}, "sites": [["Sr", "1a", 0, 0, 0], ["Sr", "2d", "1/3", "2/3", 0.1258], ["Sr", "2d", "1/3", "2/3", 0.7483], ["Bi", "2c", 0, 0, 0.3782], ["Te", "2d", "1/3", "2/3", 0.5577], ["S", "2c", 0, 0, 0.1887], ["S", "2d", "1/3", "2/3", 0.3132], ["S", "2d", "1/3", "2/3", 0.9371]], "relaxed_in": "r²SCAN+rVV10", "starting_structure": "a calculated one, made by putting other elements into a structure from the Materials Project or the Crystallography Open Database and relaxing it with the learned potential PET-OMat"}, "values": {"infrared_active_lines": 14, "strongest_line_cm-1": 191, "its_intensity_km_per_mol": 1858, "total_intensity_km_per_mol": 6692, "highest_polar_longitudinal_frequency_cm-1": 290, "lines": [{"frequency_cm-1": 19, "symmetry": "Eg", "relative_intensity": null, "raman_active": true, "kinetic_energy": "Bi 59%, Te 26%"}, {"frequency_cm-1": 31, "symmetry": "Eu (⊥ c)", "relative_intensity": 5, "raman_active": false, "kinetic_energy": "Sr 42%, Bi 34%"}, {"frequency_cm-1": 32, "symmetry": "A1g", "relative_intensity": null, "raman_active": true, "kinetic_energy": "Bi 48%, Te 28%"}, {"frequency_cm-1": 50, "symmetry": "A2u (∥ c)", "relative_intensity": 0, "raman_active": false, "kinetic_energy": "Sr 44%, Bi 22%, Te 18%"}, {"frequency_cm-1": 51, "symmetry": "Eg", "relative_intensity": null, "raman_active": true, "kinetic_energy": "Sr 65%, S 20%"}, {"frequency_cm-1": 70, "symmetry": "Eu (⊥ c)", "relative_intensity": 16, "raman_active": false, "kinetic_energy": "Sr 71%, S 19%"}, {"frequency_cm-1": 83, "symmetry": "A1g", "relative_intensity": null, "raman_active": true, "kinetic_energy": "Sr 61%, S 19%"}, {"frequency_cm-1": 89, "symmetry": "Eg", "relative_intensity": null, "raman_active": true, "kinetic_energy": "Sr 79%"}, {"frequency_cm-1": 100, "symmetry": "Eu (⊥ c)", "relative_intensity": 26, "raman_active": false, "kinetic_energy": "Sr 57%, Te 26%"}, {"frequency_cm-1": 107, "symmetry": "Eu (⊥ c)", "relative_intensity": 20, "raman_active": false, "kinetic_energy": "Sr 49%, Te 39%"}, {"frequency_cm-1": 109, "symmetry": "Eg", "relative_intensity": null, "raman_active": true, "kinetic_energy": "Te 65%, Bi 22%", "motion": "stretches Bi–Te"}, {"frequency_cm-1": 114, "symmetry": "A2u (∥ c)", "relative_intensity": 0, "raman_active": false, "kinetic_energy": "Sr 71%, S 20%"}, {"frequency_cm-1": 144, "symmetry": "A1g", "relative_intensity": null, "raman_active": true, "kinetic_energy": "Sr 65%, Te 17%, S 16%"}, {"frequency_cm-1": 157, "symmetry": "A2u (∥ c)", "relative_intensity": 2, "raman_active": false, "kinetic_energy": "Te 52%, Bi 37%", "motion": "stretches Bi–Te"}, {"frequency_cm-1": 161, "symmetry": "A1g", "relative_intensity": null, "raman_active": true, "kinetic_energy": "Te 43%, Bi 38%, Sr 17%", "motion": "stretches Bi–Te"}, {"frequency_cm-1": 172, "symmetry": "A2u (∥ c)", "relative_intensity": 2, "raman_active": false, "kinetic_energy": "Sr 84%"}, {"frequency_cm-1": 179, "symmetry": "Eu (⊥ c)", "relative_intensity": 84, "raman_active": false, "kinetic_energy": "S 83%", "motion": "stretches Sr–S"}, {"frequency_cm-1": 180, "symmetry": "Eg", "relative_intensity": null, "raman_active": true, "kinetic_energy": "S 85%", "motion": "stretches Sr–S"}, {"frequency_cm-1": 191, "symmetry": "Eu (⊥ c)", "relative_intensity": 100, "raman_active": false, "kinetic_energy": "S 76%, Sr 24%", "motion": "stretches Sr–S"}, {"frequency_cm-1": 191, "symmetry": "Eg", "relative_intensity": null, "raman_active": true, "kinetic_energy": "S 83%, Sr 17%", "motion": "stretches Sr–S"}, {"frequency_cm-1": 192, "symmetry": "Eg", "relative_intensity": null, "raman_active": true, "kinetic_energy": "S 93%", "motion": "stretches Sr–S"}, {"frequency_cm-1": 192, "symmetry": "Eu (⊥ c)", "relative_intensity": 2, "raman_active": false, "kinetic_energy": "S 88%", "motion": "stretches Sr–S"}, {"frequency_cm-1": 198, "symmetry": "A2u (∥ c)", "relative_intensity": 99, "raman_active": false, "kinetic_energy": "S 72%, Sr 27%", "motion": "stretches Sr–S"}, {"frequency_cm-1": 249, "symmetry": "A1g", "relative_intensity": null, "raman_active": true, "kinetic_energy": "S 97%", "motion": "stretches Sr–S"}, {"frequency_cm-1": 256, "symmetry": "A2u (∥ c)", "relative_intensity": 4, "raman_active": false, "kinetic_energy": "S 88%", "motion": "stretches Sr–S"}, {"frequency_cm-1": 264, "symmetry": "A1g", "relative_intensity": null, "raman_active": true, "kinetic_energy": "S 83%, Sr 17%", "motion": "stretches Sr–S"}, {"frequency_cm-1": 277, "symmetry": "A2u (∥ c)", "relative_intensity": 0, "raman_active": false, "kinetic_energy": "S 77%, Sr 23%", "motion": "stretches Sr–S"}, {"frequency_cm-1": 284, "symmetry": "A1g", "relative_intensity": null, "raman_active": true, "kinetic_energy": "S 75%, Sr 25%", "motion": "stretches Sr–S"}]}, "ground_state": {"method": "r²SCAN+rVV10", "program": "dft", "energy_above_hull_meV_per_atom": 9, "magnetic_order": "none"}, "notes_on_the_results": {"notes": ["The second strongest line, at 198 cm⁻¹, is 99% as strong as the strongest, so a small error could make them change places.", "The Born charges, as means over directions and each element's atoms, are 2.55 for Sr, 4.06 for Bi, −1.72 for Te and −2.91 for S. A line's dipole needn't follow from the mean Born charges, since their principal values run from 1.49 to 5.34 for Bi, from −2.38 to −0.38 for Te and from −4.03 to −2.36 for S.", "The lowest vibration at Γ, at 19 cm⁻¹, is too near zero to tell whether the crystal would distort.", "Spin–orbit coupling more than halves the gap in r²SCAN+rVV10, so these values, which leave it out, may be far off."]}, "run_times": {"this_property": ["r²SCAN+rVV10 finite-difference Γ-point phonons with their ground state, 2 runs (15 atoms): 2.1 min (144 k-points) and 4.0 min (288 k-points) on 16 vCPUs (AMD EPYC).", "r²SCAN DFPT permittivity and Born charges with their ground state (15 atoms, 144 k-points, further k-points of its own for the field's response): 58 s on 16 vCPUs (AMD EPYC).", "Together these used 1.9 vCPU-hours."]}}